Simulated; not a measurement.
{"material": "amorphous B₄₂Si₃₀N₁₉O₉ at 2.638 g/cm³", "nominal_atomic_percent": {"B": 42.0, "N": 19.0, "O": 9.0, "Si": 30.0}, "how_its_cells_were_made": "Learned potentials (NEPs) cooled 6 melts of about 100 atoms (starting temperature 3400 to 3900 K) at 7.7 to 33 K/ps, at the stated density. Of several coolings of each, the amorphous one of lowest energy was annealed by the learned potential PET-MAD. The amorphous ones were 6 from NEP89. VASP, in r²SCAN+rVV10 without spin, then relaxed each glass's atoms at 0 K. Springs hindered gas molecules from forming while it was hot. The density is an input. So fast a quench leaves far more dangling bonds than a real film has, and the composition may really crystallise or unmix.", "cell": "Number 3 of 6. One cell's values scatter about the glass's.", "atoms_in_the_cell": {"B": 41, "N": 19, "O": 9, "Si": 29}, "structure": {"method": "A learned potential's quench, last relaxed in r²SCAN+rVV10 by our DFT code.", "cubic_cell_side_angstrom": 10.163, "positions_angstrom": {"B": [[5.06, 5.84, 9.8], [9.6, 5.76, 9.21], [8.84, 2.93, 9.6], [1.31, 3.82, 3.19], [8.2, 3.21, 8.02], [9.27, 8.9, 9.82], [9.63, 4.35, 0.1], [5.11, 3.05, 3.74], [2.36, 6.36, 1.3], [2.28, 6.17, 6.19], [6.03, 9.61, 2.81], [9.05, 7.19, 2.36], [2.45, 0.1, 1.56], [6.69, 5.08, 10.04], [0.93, 4.78, 9.46], [1.08, 3.91, 8.03], [3.18, 7.81, 7.78], [9.0, 7.5, 0.62], [1.12, 1.79, 0.48], [2.5, 1.35, 5.21], [1.07, 0.56, 7.55], [0.01, 7.36, 9.46], [2.31, 5.35, 0.05], [0.55, 3.07, 9.67], [4.53, 3.11, 9.11], [3.71, 6.55, 2.25], [7.84, 9.41, 6.85], [8.15, 4.59, 9.21], [5.82, 3.46, 0.11], [3.18, 2.63, 1.83], [4.15, 6.94, 3.74], [3.92, 5.39, 0.91], [3.77, 3.5, 5.76], [5.17, 4.2, 1.59], [9.91, 2.62, 8.18], [4.14, 9.95, 6.22], [2.34, 5.31, 8.5], [1.8, 3.74, 6.49], [3.78, 4.79, 9.4], [4.06, 3.51, 0.56], [8.72, 8.14, 5.94]], "N": [[3.24, 8.28, 9.13], [9.81, 0.11, 2.57], [4.99, 0.75, 7.09], [1.61, 9.33, 0.86], [1.3, 0.68, 4.78], [6.09, 2.13, 4.59], [2.54, 2.66, 5.8], [7.32, 9.73, 3.69], [10.07, 1.41, 7.43], [7.85, 2.33, 2.37], [7.45, 2.2, 7.2], [3.65, 8.6, 6.59], [2.51, 6.48, 7.57], [0.21, 2.9, 3.29], [3.7, 0.46, 5.02], [2.27, 1.53, 1.29], [0.86, 9.34, 7.1], [8.8, 1.48, 4.86], [9.64, 8.72, 4.88]], "O": [[2.5, 3.61, 2.64], [5.69, 3.98, 2.79], [2.27, 1.04, 8.02], [3.32, 9.81, 2.47], [4.35, 3.84, 4.61], [4.24, 2.03, 2.89], [0.92, 5.14, 3.5], [1.87, 4.93, 5.79], [9.62, 4.62, 1.51]], "Si": [[8.6, 1.08, 6.53], [5.95, 6.67, 4.54], [9.31, 4.74, 7.41], [8.03, 5.77, 3.62], [7.44, 1.42, 3.82], [7.3, 2.17, 0.66], [4.39, 0.42, 3.43], [0.1, 0.05, 0.83], [6.05, 9.52, 7.69], [0.02, 1.29, 3.83], [7.21, 6.54, 1.25], [3.83, 1.28, 8.54], [4.48, 9.46, 9.51], [7.38, 8.47, 9.88], [4.83, 4.03, 7.35], [5.43, 7.77, 2.23], [0.53, 6.04, 2.2], [6.78, 8.8, 5.23], [9.65, 8.57, 7.85], [1.06, 9.19, 5.35], [5.94, 2.22, 6.36], [6.16, 6.91, 8.69], [6.2, 10.11, 0.85], [2.92, 7.75, 5.11], [1.88, 7.87, 0.01], [8.53, 6.13, 5.86], [8.98, 8.95, 3.29], [8.89, 3.67, 2.8], [6.33, 5.78, 6.7]]}}, "density": {"method": "It's an input.", "g_per_cm3": 2.64}, "pressure": {"method": "The static pressure at that density, in r²SCAN+rVV10 by our DFT code.", "known_error": "It was within 1.5 GPa of VASP's in 19 films. It depends on the quench, and isn't a prediction of a deposited film's stress.", "gpa": 0.2}, "thermal_conductivity": {"method": "Calculated by the harmonic theory of Allen and Feldman, in r²SCAN+rVV10 without spin, by our plane-wave PAW DFT code. That relaxed the cell's atoms again at its volume, to 0.003 eV/Å, and found its force constants by perturbation theory, at 500 eV and the k-point (¼, ¼, ¼). They were interpolated to 4×4×4 wavevectors. The long-ranged forces of the Born charges are left out in this cell, and the levels there are smeared by 0.05 eV. A mode's diffusivity sums its couplings to the others by the heat flux, and we gave that sum's delta function a Gaussian's standard deviation of 1.8 meV, which is four spacings of the lower half of the modes. The modes have Bose–Einstein statistics, and the structure is frozen at every temperature. Anharmonicity, the long free paths of sound waves, any electrons' heat and a film's interfaces are left out.", "known_error": "It failed its check, and can read far too low. For 17 films of silicon nitride, silicon and carbon at room temperature, it gave a median 0.7 of the measured value, and 0.4 to 1.0 for eight in ten. It told them apart no better than one constant does. Hydrogenated silicon came out at a third of the measured value, and a bulk diamond-like carbon at under a tenth. Three carbon films read 0.8 to 1.5 at room temperature, and 0.4 to 0.9 at 100 K.", "cautions": ["Some of these results are doubtful; see the notes after them."], "at_300_k_w_per_m_k": 1.02, "along_x_y_and_z_at_300_k_w_per_m_k": [1.03, 0.992, 1.05], "by_temperature_w_per_m_k": {"100 K": 0.429, "150 K": 0.659, "200 K": 0.824, "250 K": 0.939, "300 K": 1.02, "400 K": 1.12, "500 K": 1.18, "600 K": 1.22}, "notes_on_the_results": {"cautions": ["In this cell, halving or doubling the Gaussian changes the value at 100 K by 18%.", "Its response to a field was very uneven, or off by over 10% by the program's estimate, so it was run again without the field."]}}, "run_times": ["r²SCAN+rVV10 relaxation, perturbation theory with a field and Allen–Feldman sums in our DFT code (98 atoms): 557 s on 16 vCPUs (AMD EPYC).", "r²SCAN+rVV10 relaxation, perturbation theory and Allen–Feldman sums in our DFT code (98 atoms): 417 s on 16 vCPUs (AMD EPYC)."]}